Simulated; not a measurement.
{"formula": "Sr2Au3GaAl4", "space_group": "P-4m2", "property": "surface energy and work function", "of": {"face": "(1 1 2)", "termination": "AuAl, with Sr2AuGaAl2 at 0.65 Å beneath it as cut"}, "method": {"name": "r²SCAN on a slab", "program": "dft", "known_error": "In our r²SCAN tests, work functions were 0.2 eV too low on average and up to 0.7 (37 faces of 16 crystals), and five elements' mean surface energies within 21% of measurement; compounds' are untested."}, "notes": ["The surface stress is rough: in our test on one face of a metal, it went from 0.8 to 1.9 N/m with the mesh and the thickness.", "The cut breaks 10.3 Sr–Al (3.37 to 3.50 Å), 7.7 Au–Al (2.61 to 2.64 Å), 7.7 Sr–Au (3.41 to 3.46 Å), 2.6 Al–Al (3.14 Å), 2.6 Au–Ga (3.14 Å), 2.6 Ga–Al (2.64 Å) and 2.6 Sr–Ga (3.46 Å) bonds per nm², for the two new faces together.", "The slab is bare and stoichiometric. A learned potential (PET-OMat) chose its cut and starting positions, from which r²SCAN relaxed it. A reconstruction may have been missed, and no other thickness was tried.", "The values leave out spin–orbit coupling."], "structure": {"cell": {"a": 4.444, "c": 10.707}, "sites": [["Sr", "2g", 0, 0.5, 0.2477], ["Au", "1a", 0, 0, 0], ["Au", "2g", 0, 0.5, 0.6275], ["Ga", "1b", 0.5, 0.5, 0], ["Al", "1c", 0.5, 0.5, 0.5], ["Al", "1d", 0, 0, 0.5], ["Al", "2g", 0, 0.5, 0.8673]], "relaxed_in": "r²SCAN", "starting_structure": "a calculated one from the Alexandria database", "slab": {"atoms": 40, "thickness_A": 10.8, "surface_cell": {"a": 6.28, "b": 12.42, "gamma": 90.0}}}, "values": {"surface_energy_J_per_m2": 0.91, "work_function_eV": 3.65, "tensile_surface_stress_averaged_over_directions_N_per_m": 0.9, "outer_atoms_move_out_from_slab_middle_A": {"Al": -0.24, "Au": -0.34}}, "ground_state": {"method": "r²SCAN", "program": "dft", "energy_above_hull_meV_per_atom": 7, "magnetic_order": "none"}, "run_times": {"this_property": ["The learned potential PET-OMat, first guess at the structure, which DFT may not use (10 atoms): 7 s on 4 vCPUs (Intel Xeon).", "The learned potential PET-OMat, screening and relaxations of candidate slabs, 3 runs (at most 112 atoms): from 26 s (1 face) to 6.1 min (13 faces) on 16 vCPUs, summing to 7.1 min.", "r²SCAN relaxation in a fixed cell, 4 runs (cell with vacuum): from 17 s (10 atoms, 81 k-points, 4 steps) to 67 s (30 atoms, 36 k-points, 4 steps) on 16 vCPUs, summing to 2.9 min.", "r²SCAN single point, 7 runs: from 15 s (10 atoms, 1,183 k-points) to 1.7 min (10 atoms, 1,080 k-points) on 16 vCPUs, summing to 6.6 min.", "r²SCAN single point (10 atoms, 169 k-points, cell with vacuum): 77 s on 4 vCPUs (Intel Xeon).", "Together these used 4.5 vCPU-hours.", "These runs were for 4 cuts of its faces together."]}}